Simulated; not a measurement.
{"formula": "RbLiWS4", "space_group": "P2_1/m", "property": "band gap", "method": {"name": "HSE06, without phonons or spin–orbit coupling, but for the values that name the coupling", "program": "dft", "known_error": "In our tests on 150 semiconductors to which it gave 1 to 4 eV, HSE06 missed the measured gap by 0.3 eV on average, and was up to about 1 eV too narrow in ionic ones."}, "notes": ["The change that spin–orbit coupling makes to the gap is from HSE06 made self-consistent with it.", "Coordinates of k are in the reciprocal axes of the conventional cell."], "structure": {"cell": {"a": 5.948, "b": 7.147, "c": 9.2, "beta": 108.26}, "sites": [["Rb", "2e", 0.2015, 0.25, 0.3942], ["Li", "2e", 0.1893, 0.25, 0.8479], ["W", "2e", 0.6646, 0.25, 0.7992], ["S", "2e", 0.8295, 0.25, 0.6144], ["S", "2e", 0.9455, 0.25, 1.0184], ["S", "4f", 0.4388, 0.0035, 0.7808]], "relaxed_in": "r²SCAN+rVV10", "starting_structure": "a calculated one from the Alexandria database"}, "values": {"band_gap_eV": 2.41, "gap_type": "indirect, but nearly direct", "valence_top_at": "zone-boundary point k = (0.5, 0, −0.5)", "conduction_bottom_at": "zone-boundary point k = (0, 0, 0.5)", "least_direct_gap_eV": 2.44, "least_direct_gap_at": "zone-boundary point k = (0, 0, 0.5)", "band_gap_with_spin_orbit_eV": 2.41, "least_direct_gap_with_spin_orbit_eV": 2.43}, "ground_state": {"method": "r²SCAN+rVV10", "program": "dft", "energy_above_hull_meV_per_atom": 62, "band_gap_eV": 1.81, "band_gap_with_spin_orbit_eV": 1.8, "magnetic_order": "none"}, "run_times": {"this_property": ["HSE06 single point with band energies, 2 runs (14 atoms): 15 s (12 k-points, bands at 2 k-points) and 19 s (24 k-points, bands at 3 k-points) on 16 vCPUs (Intel Xeon).", "HSE06+SOC single point with band energies (14 atoms, 12 k-points, bands at 2 k-points): 2.3 min on 16 vCPUs (Intel Xeon).", "Together these used 46 vCPU-minutes."]}}